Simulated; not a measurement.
{"property": "capture of carriers at a defect's level", "host": "4H-SiC", "formula": "SiC", "space_group": "P6_3mc", "defect": "C on a site of Si next to a vacancy of Si", "symbol": "C_Si–v_Si", "level": "(-2/-3)", "lies_on": "the hexagonal site of Si and the quasi-cubic site of Si", "series": ["Capture at the levels of C_Si–v_Si in 4H-SiC", "Capture at the (-2/-3) level of C_Si in 4H-SiC, alone and with a neighbouring defect", "Capture at the (-2/-3) level of v_Si in 4H-SiC, alone and with a neighbouring defect"], "method": "Every value is calculated by DFT, and not measured, in our plane-wave PAW DFT code. Each is under its method's name: the screened hybrid HSE06; DD-r²SCAN, which is r²SCAN with a share of 1/ε∞ = 0.151 of unscreened exact exchange; the middle-range hybrid HISS; or plain r²SCAN, whose gap is too narrow. The cell has 160 sites, on r²SCAN's lattice, with a shifted 2×2×2 k-mesh and smooth cutoffs centred on 390 eV (HSE06, DD-r²SCAN, HISS and r²SCAN). Each charge's start came from a search of many sites, shapes and spins in r²SCAN and HSE06, on an earlier build. HSE06 relaxed those starts. To find two states that a downhill path joins, one charge's structure is then given the other charge and relaxed. Each method relaxed both states at those spins, and followed each along the line through the minima, with closed shells kept unpolarised. Lower electronic states were searched for at both minima's structures, and not at the other points. The points take a looser SCF tolerance than the default, which moved a test's energy by under 0.2 meV. Where the carrier leaves its orbital on the defect, the difference of the two curves is extended as a straight line. Levels have Kumagai and Oba's correction (Phys. Rev. B 89, 195205), and count from that method's own band edges. The ions beyond the cell are added, as a second vibration that a point charge displaces, to the relaxation energies, Huang–Rhys factors, light, barriers and cross-sections. Cross-sections follow Alkauskas, Yan and Van de Walle (Phys. Rev. B 90, 075202), on each method's anharmonic curves. All take HSE06's electron–phonon coupling with the bands within 26 meV of the edge, uncorrected for the cell's charge, and a point charge's Sommerfeld factor at HSE06's harmonic mean mass. That analysis is by our own code. There is no spin–orbit coupling, dispersion term, vibrational entropy or narrowing of the gap by vibrations.", "lab_check": {"result": "This kind missed most of the marks that were set before it was compared with measurements. Only its levels passed. The figures are HSE06's, mostly for Si, Ge and GaN, and no gate oxide or silicon nitride was checked.", "levels": "Passed in HSE06 and DD-r²SCAN, and missed in the other two. 55 of 57 were found, and missed by 0.13 eV on average (10% of the gap), and by up to 0.67. DD-r²SCAN's missed by 0.13, HISS's by 0.18 and r²SCAN's by 0.28. Differences within a host missed by 0.14 eV, which is 90% of their mean size, though those over 0.2 eV had the right sign in 93% of pairs. The only three in oxides (Ga₂O₃ and ZnO) were all about 0.4 eV too shallow (34 to 71% of their depth). HSE06's gaps of GaN and AlN are 8% too narrow, and the other hybrids' 5 to 16% too wide. Oxides' gaps may be further off.", "relaxation_energies": "Missed. 20 were too large by 0.17 eV on average (53% of the measured mean), as an offset and not a factor, and the other hybrids' were larger still. In GaN about 0.07 eV of that comes from how the measured ones are defined. Changes within a host were good to 28%, and those over 0.1 eV had the right sign in 96% of pairs. Ten phonon energies were 37% too low, largely as they leave out the ions beyond the cell.", "light": "Missed. All 16 energies were too low, by 0.45 eV on average (17%; DD-r²SCAN's missed by 12% and HISS's by 11%) and by up to 1.3 in ZnO, though changes over 0.2 eV within a host all had the right sign. Ten widths in GaN were within 11% on average, but their order was unreliable.", "cross_sections": "Missed badly. 30 of 44 got a value. The 16 that release under three times their relaxation energy were off by a median factor of 10, and by up to 10⁵. The other 14 were off by a median factor of about 6,000, and by up to 10¹⁰ or more, nearly all too low, as were all 7 at attractive centres.", "barriers": "Missed. The cross-sections' own had a value for only 11, which missed by 0.02 eV on average, or as much as their size. Of the 16 classical barriers on the curves, 8 were under 0.1 eV, and the rest were 0.12 to 2.3 eV. So a high barrier or a small cross-section here doesn't show that the real capture is slow."}, "known_error": "A random sample, of 69 levels of 25 defects, was repeated in HSE06 in a cell about twice as large, at one k-point. In gaps over 2 eV the levels moved by 0.3% of the gap on average, the relaxation energies by 1.5% of their mean and the barriers by 5% of theirs. In narrower gaps those were 1.3%, 7% and 27%, the last mostly in a few cases. Cross-sections typically moved under twofold, but at worst by over 10⁵ (in Ge). By the later, fuller set of those repeats, about one in nine distances between the minima, and one in seven Huang–Rhys factors, moved by 10% or more. Searching 26 crossings in all coordinates changed their barriers by about 20% of their mean, and lowered 5 by over 0.1 eV. In a small cell, VASP's HSE06 repeated 172 sums of the two relaxation energies to 0.3% of their mean in the wider gaps, and to 0.5% in the narrower. In one more it ended in another electronic state, and was 55% higher. A barrier that rests on an extended curve is rough. Searching 61 defects again, with three times the random moves, found a lower state at 7 of their 183 stable charges (4%).", "definitions": "Q is the mass-weighted distance along the straight line from the higher charge's minimum (x = 0) to the lower's (x = 1). A charge's relaxation energy is its energy at the other's structure above its own minimum. Its phonon energy is from the cell's curvature along Q about that minimum, and its Huang–Rhys factor counts the phonons in its relaxation. A barrier on the curves is the least classical energy at which the two states meet, with the carrier at its band's edge. Tunnelling or a crossing off the line can make a real activation energy far lower, and a repulsive centre's field adds to it. Marcus's is (released − λ)²/4λ, for the mean relaxation energy λ, where the two are within twofold. A capture is inverted if it releases more than the final charge's relaxation energy. Light's energies are vertical ones, between the level and that band's edge. They're given where they lie in the gap and both charges keep the carrier on the defect, and don't show that it glows. A width is at half height, for a Gaussian. It takes one vibration along the line for all those in the cell, and so is narrower than they would give wherever soft and stiff ones both take part. A cross-section is for direct capture by many phonons alone, into one final structure, and is the coefficient over √(3kT/m), with the density-of-states mass. It leaves out capture through excited or hydrogen-like states, other vibrations, Auger capture and light, so a real one can be far larger. The carrier is taken to be in its band, though many oxides trap holes by themselves. A host's atom between the sites, with an empty site beside it, has sometimes just swung aside by about 1 Å, with its bonds whole. A small v is a vacancy.", "notes_with_values_in_HSE06_unless_they_name_another_method": ["Some of these results are doubtful; see the notes after them."], "band_gap_eV": {"HSE06": 3.14, "DD-r²SCAN": 3.5, "HISS": 3.68, "r²SCAN": 2.61}, "level_above_valence_band_eV": {"HSE06": 2.76, "DD-r²SCAN": 2.94, "HISS": 3.13, "r²SCAN": 2.43}, "distance_between_the_minima_u½Å": {"HSE06": 0.68, "DD-r²SCAN": 0.71, "HISS": 0.76, "r²SCAN": 0.61}, "longest_move_of_an_atom_Å": {"HSE06": 0.07, "DD-r²SCAN": 0.07, "HISS": 0.08, "r²SCAN": 0.06}, "part_of_each_relaxation_energy_from_ions_beyond_the_cell_eV": 0.09, "states": [{"charge": -2, "net_spin_μB": 2, "structure_in_HSE06": "One C lies on a 4-fold site of Si, with 4 C at 1.57 to 1.69 Å. A 4-fold site of Si is empty, 3.14 Å from the C.", "relaxation_energy_eV": {"HSE06": 0.32, "DD-r²SCAN": 0.36, "HISS": 0.43, "r²SCAN": 0.27}, "phonon_energy_meV": {"HSE06": 66, "DD-r²SCAN": 67, "HISS": 70, "r²SCAN": 65}, "Huang_Rhys_factor": {"HSE06": 4.3, "DD-r²SCAN": 4.8, "HISS": 5.6, "r²SCAN": 3.5}}, {"charge": -3, "net_spin_μB": 1, "structure_in_HSE06": "One C lies on a 4-fold site of Si, with 4 C at 1.57 to 1.69 Å. A 4-fold site of Si is empty, 3.14 Å from the C.", "relaxation_energy_eV": {"HSE06": 0.35, "DD-r²SCAN": 0.38, "HISS": 0.44, "r²SCAN": 0.3}, "phonon_energy_meV": {"HSE06": 71, "DD-r²SCAN": 72, "HISS": 74, "r²SCAN": 70}, "Huang_Rhys_factor": {"HSE06": 4.5, "DD-r²SCAN": 4.9, "HISS": 5.6, "r²SCAN": 3.7}}], "electron_capture": {"reaction": "C_Si–v_Si(-2) + e⁻ → C_Si–v_Si(-3)", "centre": "repulsive", "energy_released_eV": {"HSE06": 0.38, "DD-r²SCAN": 0.56, "HISS": 0.55, "r²SCAN": 0.18}, "barrier_rests_on_an_extended_curve_in": "HSE06 and DD-r²SCAN", "barrier_on_the_curves_eV": {"HSE06": 0.0, "DD-r²SCAN": 0.02, "HISS": 0.01, "r²SCAN": 0.01}, "Marcus's_barrier_eV": {"HSE06": 0.0, "DD-r²SCAN": 0.02, "HISS": 0.01, "r²SCAN": 0.01}, "emitted_light_eV": {"DD-r²SCAN": 0.18, "HISS": 0.11}, "absorbed_light_that_frees_the_carrier_eV": {"HSE06": 0.7, "DD-r²SCAN": 0.92, "HISS": 0.98, "r²SCAN": 0.45}, "direct_multiphonon_cross_section_at_300_K_cm²": {"HSE06": 1.8e-20, "DD-r²SCAN": 1.5e-20, "HISS": 1.9e-20, "r²SCAN": 9.8e-21}, "its_range_among_the_hybrids_in_decades": 0.1, "in_HSE06": {"coupling_eV_per_u½Å": 0.0078, "coupling_taken_at": "C_Si–v_Si(-3)", "Sommerfeld_factor_at_300_K": 0.00034, "coefficient_at_300_K_cm³_per_s": 3.5e-13, "cross_section_cm²": {"150 K": 1.7e-21, "450 K": 5.1e-20}, "its_activation_energy_near_300_K_eV": 0.07}}, "hole_capture": {"reaction": "C_Si–v_Si(-3) + h⁺ → C_Si–v_Si(-2)", "centre": "attractive", "energy_released_eV": {"HSE06": 2.76, "DD-r²SCAN": 2.94, "HISS": 3.13, "r²SCAN": 2.43}, "barrier_rests_on_an_extended_curve_in": "HSE06, DD-r²SCAN, HISS and r²SCAN", "barrier_on_the_curves_eV": {"HSE06": "over 2.5", "DD-r²SCAN": "over 2.5", "HISS": "over 2.5", "r²SCAN": "over 2.5"}, "Marcus's_barrier_eV": {"HSE06": "over 2.5", "DD-r²SCAN": "over 2.5", "HISS": "over 2.5", "r²SCAN": "over 2.5"}, "emitted_light_eV": {"HSE06": 2.44, "DD-r²SCAN": 2.58, "HISS": 2.7, "r²SCAN": 2.16}, "its_width_at_0_K_eV": {"HSE06": 0.34, "DD-r²SCAN": 0.37, "HISS": 0.43, "r²SCAN": 0.33}, "absorbed_light_that_frees_the_carrier_eV": {"HSE06": 3.12, "DD-r²SCAN": 3.33, "HISS": 3.57}, "doubts_on_the_cross_section": "In HSE06 the capture releases over three times its relaxation energy, where one vibration gives far too little, and other routes usually take over. An attractive centre often captures much faster through its hydrogen-like states.", "direct_multiphonon_cross_section_at_300_K_cm²": {"HSE06": "under 1e-24", "DD-r²SCAN": "under 1e-24", "HISS": "under 1e-24", "r²SCAN": "under 1e-24"}, "in_HSE06": {"coupling_eV_per_u½Å": 0.043, "coupling_taken_at": "C_Si–v_Si(-2)", "Sommerfeld_factor_at_300_K": 40.0}}, "agreement_between_methods": {"the_level_lies": {"in the gap's upper half": "HSE06, DD-r²SCAN, HISS and r²SCAN"}, "the_lower_barrier_on_the_curves_is": {"the electron's": "HSE06, DD-r²SCAN, HISS and r²SCAN"}, "the_electron's_capture_is": {"inverted": "HSE06, DD-r²SCAN and HISS", "not inverted": "r²SCAN"}, "the_hole's_capture_is": {"inverted": "HSE06, DD-r²SCAN, HISS and r²SCAN"}, "range_of_λ_among_the_hybrids_as_percent_of_its_mean": 25}, "atoms_in_HSE06": {"orbital_that_takes_the_carrier": "By Löwdin's projections at x = 0.5 and one k-point, which can make like atoms differ, it has 51% on C8 (mostly p) and 14% on C6 (mostly p), and 5% on the half of the atoms that is furthest from the defect.", "bonds_and_near_distances_that_change_most_Å_from_-2_to_-3": ["Si1–C8 1.836 → 1.777", "Si3–C8 1.828 → 1.771", "Si2–C8 1.831 → 1.781", "C6–C7 3.324 → 3.354", "C2–C7 3.618 → 3.646", "Si3–C9 1.883 → 1.909", "C5–Si1 1.925 → 1.950", "C10–Si4 1.877 → 1.853", "C7–C8 3.332 → 3.355"], "shortest_distances_between_a_vacancy's_neighbours_Å": ["C–C 3.32 → 3.35 (3.08 in the perfect crystal)", "C–C 3.33 → 3.36 (3.08 in the perfect crystal)", "C–C 3.35 → 3.37 (3.08 in the perfect crystal)", "C–C 3.40 → 3.42 (3.08 in the perfect crystal)", "C–C 3.43 → 3.41 (3.08 in the perfect crystal)", "C–C 3.62 → 3.65 (3.08 in the perfect crystal)"], "columns": "atom | place at x = 0, in Å from the defect's middle | move to x = 1, in Å | moments at x = 0 and 1, in μB | Bader charges likewise", "nearest_atoms": ["C1 | 0.79 0.46 -1.27 | 0.00 -0.01 0.00 | 0.03 0.03 | 0.09 0.08", "C2 | 0.93 0.54 0.29 | 0.01 0.00 0.00 | 0.58 0.59 | -1.50 -1.49", "C3 | 0.76 2.02 -1.83 | 0.00 0.00 0.00 | 0.01 0.01 | -2.12 -2.13", "C4 | 2.13 -0.36 -1.83 | 0.00 0.00 0.00 | 0.01 0.01 | -2.12 -2.12", "C5 | -0.60 -0.34 -1.80 | 0.00 -0.01 0.00 | 0.05 0.03 | -2.08 -2.08", "C6 | -2.45 0.50 0.60 | -0.01 0.02 0.00 | 0.13 0.03 | -2.69 -2.77", "C7 | -0.79 -0.48 3.31 | -0.01 0.02 0.03 | 0.04 0.01 | -2.75 -2.78", "C8 | -0.79 -2.41 0.59 | 0.01 0.02 0.00 | 0.53 0.03 | -2.31 -2.77", "Si1 | -0.75 -2.17 -1.23 | 0.01 -0.01 0.06 | 0.05 0.01 | 2.83 2.83", "Si2 | -2.34 -3.10 1.29 | 0.06 0.02 -0.03 | 0.04 0.01 | 2.87 2.87", "Si3 | 0.74 -3.12 1.30 | -0.05 0.00 -0.03 | 0.05 0.00 | 2.88 2.88", "C9 | 0.75 -3.13 3.18 | 0.00 0.00 -0.01 | 0.00 0.00 | -2.87 -2.87", "C10 | 0.75 -4.90 0.66 | 0.02 -0.02 0.01 | 0.03 0.00 | -2.84 -2.87", "Si4 | 2.28 -5.79 1.28 | 0.00 0.00 0.00 | 0.01 0.00 | 2.86 2.87"]}, "curves_in_HSE06": {"columns": "x | Q in u½Å | the cell's energy in eV above its own minimum, of C_Si–v_Si(-2) | of C_Si–v_Si(-3). Brackets mark a point that the curve leaves out, as one charge's electrons are changing their state there or before it, and a dash one that wasn't obtained.", "points": ["-3.35 | -2.29 | 2.585 | –", "-2.42 | -1.66 | 1.389 | –", "-1.57 | -1.07 | 0.594 | –", "-0.75 | -0.52 | 0.139 | (0.726)", "0.00 | 0.00 | 0.000 | 0.265", "0.25 | 0.17 | 0.015 | 0.152", "0.50 | 0.34 | 0.061 | 0.068", "0.75 | 0.51 | 0.137 | 0.017", "1.00 | 0.68 | 0.236 | 0.000", "1.71 | 1.17 | (0.538) | 0.148", "2.43 | 1.66 | – | 0.612", "3.13 | 2.14 | – | 1.412", "3.86 | 2.64 | – | 2.613"]}, "host_crystal": {"primitive_cell_Å": ["3.0779 0.0000 0.0000", "-1.5390 2.6655 0.0000", "0.0000 0.0000 10.0772"], "supercell_matrix": [[0, 4, 0], [2, -1, -1], [-5, -2, 0]], "nearest_image_Å": 12.3, "means_over_directions_in_r²SCAN": {"optical_permittivity": 6.64, "static_permittivity": 10.0, "mean_longitudinal_optical_phonon_meV": 121}, "masses_of_one_band_and_valley_in_HSE06": {"electron": {"density_of_states": 0.35, "harmonic_mean": 0.34}, "hole": {"density_of_states": 1.6, "harmonic_mean": 0.68}}}, "notes_on_the_results": {"notes_with_values_in_HSE06_unless_they_name_another_method": ["In the search for starts C_Si–v_Si(-2) had another spin within 0.1 eV, so its spin is undecided."]}, "run_times": ["HSE06 relaxation and search for lower electronic states in our DFT code, 3 runs (159 atoms): 23 to 34 s each on one H100.", "HSE06 in our DFT code: both charges' relaxations, the points of both curves, and the searches for lower electronic states (159 atoms): 179 s on one H100.", "HSE06 relaxation of the perfect supercell, and band edges in the primitive cell, in our DFT code (160 atoms): 12 s on one H200.", "HSE06 electron–phonon couplings with the band edges in our DFT code (159 atoms): 135 s on one H100.", "DD-r²SCAN in our DFT code: both charges' relaxations, the points of both curves, and the searches for lower electronic states (159 atoms): 228 s on one H100.", "DD-r²SCAN relaxation of the perfect supercell, and band edges in the primitive cell, in our DFT code (160 atoms): 15 s on one H100.", "HISS in our DFT code: both charges' relaxations, the points of both curves, and the searches for lower electronic states (159 atoms): 204 s on one H100.", "HISS relaxation of the perfect supercell, and band edges in the primitive cell, in our DFT code (160 atoms): 33 s on one H200.", "r²SCAN in our DFT code: both charges' relaxations, the points of both curves, and the searches for lower electronic states (159 atoms): 1,035 s on 32 vCPUs (AMD EPYC 9755).", "r²SCAN relaxation of the perfect supercell, and band edges in the primitive cell, in our DFT code (160 atoms): 17 s on 32 vCPUs (AMD EPYC)."]}